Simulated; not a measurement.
{"formula": "Rb2CdAsH", "space_group": "P2_1/m", "property": "orbital make-up of the electronic states", "method": {"name": "r²SCAN+rVV10, with Löwdin's projections of the states", "program": "our DFT code", "known_error": "In our tests on 61 crystals, our DFT code and VASP agreed within 0.05 eV on a centre and 1 point on a share nine times in ten, but another choice of orbitals often changes a share by 10 to 60% of itself, and typically moves a centre by 0.1 eV, or by 0.3 for an early metal's d and 0.7 for a metal's p."}, "notes": ["Our DFT code projects the states on free atoms' orbitals, made orthogonal by Löwdin's method, and our own script averages over energy, so counts and shares are approximate.", "A shell's centre is the mean energy of the middle 80% of its filled states, over all its element's atoms, and its marks are the means around their 10% and 90% points. Its count includes its share of the bonds, so a formally empty shell has one too.", "In our tests against measurement (in arXiv:1505.05245 and arXiv:2007.11150), r²SCAN put the d states of Zn and Cd 1.6 to 3.2 eV too high.", "Energies are from the valence-band top, and states are counted down to −12 eV, or −17 for Rb 4p, Cd 4d, As 4s and As 4p. A shell may have gaps between its marks, so its centre is a mean and needn't be a level. Weight in a distant band can pull a mark far out, and the centre too.", "The shares of the highest filled and the lowest empty state are means over any states that are degenerate with them. Those within 0.3 eV can differ, since a flatter band nearby can outweigh that state.", "These states are calculated without spin–orbit coupling, which would split Rb 4p.", "The remaining notes are on the crystal's structure and ground state.", "The gap in r²SCAN+rVV10 is typically 20 to 30% too narrow, by our tests."], "caution": "Some of these results are doubtful; see the notes after them.", "values": {"filled_shells": {"Rb 4p": {"electrons_per_atom": 6.0, "centre_eV": -11.67, "lower_mark_eV": -11.9, "upper_mark_eV": -11.5}, "Cd 4d": {"electrons_per_atom": 10.0, "centre_eV": -8.39, "lower_mark_eV": -8.9, "upper_mark_eV": -7.9}, "As 4s": {"electrons_per_atom": 1.8, "centre_eV": -9.21, "lower_mark_eV": -10.1, "upper_mark_eV": -6.6}, "As 4p": {"electrons_per_atom": 4.7, "centre_eV": -0.8, "lower_mark_eV": -2.9, "upper_mark_eV": -0.1}, "H 1s": {"electrons_per_atom": 1.6, "centre_eV": -3.25, "lower_mark_eV": -5.7, "upper_mark_eV": -0.9}}, "shares_within_0.3_eV_of_the_valence_band_top_percent": {"As 4p": 90, "Cd 4d": 1, "H 1s": 1, "the rest": 8}, "shares_within_0.3_eV_of_the_conduction_band_bottom_percent": {"As 4s": 13, "As 4p": 8, "H 1s": 2, "the rest": 77}, "shares_of_the_highest_filled_state_percent": {"As 4p": 94, "Cd 4d": 1, "the rest": 5}, "shares_of_the_lowest_empty_state_percent": {"As 4s": 16, "As 4p": 3, "H 1s": 2, "the rest": 79}}, "structure": {"cell": {"a": 7.371, "b": 4.47, "c": 9.583, "beta": 108.73}, "sites": [["Rb", "2e", 0.1702, 0.25, 0.4003], ["Rb", "2e", 0.2248, 0.25, 0.9536], ["Cd", "2e", 0.543, 0.25, 0.7434], ["As", "2e", 0.6484, 0.25, 0.2935], ["H", "2e", 0.8121, 0.25, 0.8233]], "relaxed_in": "r²SCAN+rVV10", "starting_structure": "a calculated one from the Alexandria database"}, "ground_state": {"method": "r²SCAN+rVV10", "program": "our DFT code", "energy_above_hull_meV_per_atom": 31, "magnetic_order": "none"}, "notes_on_the_results": {"notes": ["The highest energy at which Rb 4p holds most of the states is −11.47 eV, and the next band begins 1.50 eV above that.", "The rest of the states lies in shells that aren't named, such as most elements' outer s, or in no orbital, as between the atoms. At the conduction-band bottom it is so large that the named shells are a poor description. Most metals' empty p shells aren't projected on, so their neighbours' counts and shares take in part of that weight."]}, "run_times": {"this_property": ["Our DFT code, r²SCAN+rVV10 single point with density of states (10 atoms, 72 k-points, 624-point k-mesh for the density of states): 50 s on 16 vCPUs (Intel Xeon)."]}}